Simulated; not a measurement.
{"property": "XPS core-level shifts at a defect", "host": "rock-salt MgO", "formula": "MgO", "space_group": "Fm-3m", "defect": "Ni on a site of Mg", "symbol": "Ni_Mg(+2)", "charge": 2, "series": ["Core-level shifts of the host's atoms around a guest on a site of Mg in rock-salt MgO"], "method": "Every value is calculated by DFT, and not measured, in the plane-wave PAW program VASP 6.6.1. The cell has 160 sites, on a lattice from r²SCAN in our DFT code, with one mean-value k-point, a cutoff of 410 eV, a finer grid for the density than usual and the PAW files Mg_GW, Ni and O. The start is the lowest state of this charge in an earlier search of many sites, shapes and spins, in r²SCAN and HSE06. Its relaxation is in the meta-GGA r²SCAN, as a closed shell. That state's bonds, charges and core levels are used to choose at most three atoms, within 5.5 Å of the defect. On that structure, r²SCAN, the screened hybrid HSE06 and the GGA PBEsol give each one's binding energy as the difference of two total energies (ΔSCF), without and with a whole core hole. Its electron leaves the cell, the valence electrons relax, and the atoms and the other core electrons are held. The hole has no spin, and there is no spin–orbit coupling. Such an energy holds a constant of the PAW file, so only its shift is given, from a reference in the same supercell. Our own code aligns each cell with the perfect one by its far atoms' core levels, and takes out the potential of a charged defect's images, as Kumagai and Oba's point charges (Phys. Rev. B 89, 195205) in the crystal's calculated static permittivity. Bader charges are from critic2, with the smooth valence density summed in the whole density's basins, so they can differ from all-electron ones. The warm-ups start from neutral atoms' density, which in a charged cell draws a harmless warning from VASP's mixer (BRMIX).", "definitions": "A positive shift is to a higher binding energy. It's that between two peaks of one sample, with one Fermi level, in the limit of few defects. A defect that moves the Fermi level also moves all the peaks together, which isn't counted. A charged defect's own potential is counted, with no screening by free carriers or by a nearby defect of the other sign. The initial-state part is from the Kohn–Sham core level in the ground state, and the screening part is the rest, which is negative where the electrons screen the hole better than at the reference. The final state is the one that an SCF with a closed shell reached, and there are no satellites, widths or intensities. Few atoms lie beside a dilute defect, so a shift doesn't show that its peak could be seen. A small v is a vacancy.", "lab_check": "This method missed its lab check, whose mark was a mean miss of 25%. On 36 shifts of a host's atom with one or two known bonds changed, r²SCAN's mean miss was 0.63 eV, or 56% of the measured shifts' mean size (59% in HSE06 and 52% in PBEsol). Of the 34 that were measured at 0.3 eV or more, it gave 33 the right sign and 1 almost no shift, but it gave the smaller shift of Si–H in silicon the wrong sign. All are lines of O, C, Si, Ge or As, so no metal's line was checked, and none was measured at a lone defect in a bulk crystal. They are of the same bond at a surface, at an interface or in a film, where its strain, screening and charge differ. Our shift was too large in 13 of the 14 where our defect was charged (mostly O–H), and too small in 15 of the 22 where it was neutral. On 6 shifts between two forms of a guest, mostly in heavily doped or implanted samples, r²SCAN's mean miss was 2.55 eV (89%), with every sign right. Most of that miss is from two shifts in SiO₂ between forms of opposite charge, which it made about 2.5 times too large.", "known_error": "In our tests in r²SCAN, a cell about twice as large moved 35 shifts at 16 charged defects by a mean 0.02 eV (1.5% of their mean size) and at most 0.08, and 12 shifts at 6 neutral ones by a mean 0.04 eV (6%) and at most 0.15, at a deep defect in silicon. A cutoff of 600 eV with harder PAW files for the light elements moved 20 shifts by a mean 0.01 eV (0.7%). Like atoms' core levels in the perfect cells differ by up to 0.04 eV, and mostly by under 0.01, so a shift of under 0.1 eV means little. Searching 47 defects again, with three times the random moves, found a state that was over 0.1 eV lower at 5 of their 154 stable charges (3%), all in oxides.", "notes": ["Ni's own line isn't given, as this defect is the reference for Ni's other forms in this crystal.", "In our test on one pair of gas molecules, the frozen core of this PAW file for Mg made the Mg 2p shift 13% larger than all-electron ΔSCF's in PySCF."], "lines": [{"line": "O 1s", "atom": "O4", "which": "the O whose bonds the defect changes most, or one of several such, which is on or near a site of its own, 1.9 Å from the nearest part of the defect", "neighbours_in_r²SCAN": "1 Ni at 1.93 Å and 5 Mg at 2.12 to 2.35 Å", "Bader_charge_in_r²SCAN_e": -1.39, "against": "the line of O in the perfect crystal", "note": "With the hole the lowest empty level lies only 0.16 eV in r²SCAN and 0.12 eV in PBEsol above the highest filled one, at this k-point, and the far atoms feel only part of the charge that they do of a hole in the perfect crystal (57% in r²SCAN and 51% in PBEsol). So some charge may have fallen towards that hole, or another final state may lie close by, and this shift is less sure.", "shift_eV": {"r²SCAN": 1.13, "HSE06": 1.27, "PBEsol": 1.07}, "agreement_between_methods": "The three methods agree on the sign. They span 0.20 eV, or 17% of their mean size.", "parts_in_r²SCAN_eV": {"initial_state": 2.04, "screening": -0.91}, "alignment_and_images_included_in_r²SCAN_eV": 0.71, "reference_sites_in_r²SCAN": [{"neighbours": "6 Mg at 2.10 Å", "Bader_charge_e": -1.67}]}, {"line": "Mg 2p", "atom": "Mg17", "which": "of the Mg at and around the defect, the one with the largest initial-state shift, which is on or near a site of its own, 4.3 Å from the nearest part of the defect", "neighbours_in_r²SCAN": "6 O at 2.04 to 2.35 Å", "Bader_charge_in_r²SCAN_e": 1.67, "against": "the line of Mg in the perfect crystal", "shift_eV": {"r²SCAN": 0.79, "HSE06": 0.8, "PBEsol": 0.77}, "agreement_between_methods": "The three methods agree on the sign. They span 0.03 eV, or 4% of their mean size.", "parts_in_r²SCAN_eV": {"initial_state": 0.82, "screening": -0.03}, "alignment_and_images_included_in_r²SCAN_eV": 0.65, "reference_sites_in_r²SCAN": [{"neighbours": "6 O at 2.10 Å", "Bader_charge_e": 1.67}]}], "structure_in_r²SCAN": {"shape": "One Ni lies on a 6-fold site of Mg, with 6 O at 1.93 to 1.94 Å.", "largest_force_eV_per_Å": 0.01, "nearest_and_most_shifted_atoms": {"columns": "atom, x, y and z (Å from the defect's middle), Bader charge (e), and initial-state shift (eV; Mg 2p and O 1s) from its own site in the perfect crystal, or for one of the defect's own atoms from its reference", "rows": ["Ni1 0.000 0.000 0.000 +1.42 –", "O2 1.935 0.000 0.000 -1.39 +2.04", "O3 -1.934 0.000 0.000 -1.39 +2.04", "O4 0.000 0.000 -1.935 -1.39 +2.04", "O5 0.000 0.000 1.935 -1.39 +2.04", "O6 0.000 1.935 0.000 -1.39 +2.04", "O7 0.000 -1.935 0.000 -1.39 +2.04", "Mg8 -2.114 0.000 2.115 +1.67 +0.75", "Mg9 2.115 0.000 2.114 +1.67 +0.75", "Mg10 -2.115 0.000 -2.114 +1.67 +0.75", "Mg11 2.114 0.000 -2.115 +1.67 +0.75", "Mg12 0.001 -2.117 2.116 +1.67 +0.75", "Mg13 -2.116 -2.117 0.000 +1.67 +0.75", "Mg14 2.116 -2.117 -0.001 +1.67 +0.75", "Mg15 0.000 -2.117 -2.116 +1.67 +0.75", "Mg16 0.000 2.118 2.116 +1.67 +0.75", "Mg17 -4.286 0.000 0.000 +1.67 +0.82", "Mg18 4.286 0.000 0.000 +1.67 +0.82"]}, "primitive_cell_Å": ["2.1019 -2.1019 0.0000", "-2.1019 0.0000 -2.1019", "2.1019 2.1019 0.0000"], "supercell_matrix": [[1, 4, 5], [-1, -2, 3], [3, -2, -1]], "nearest_image_Å": 12.6}, "run_times": ["r²SCAN relaxation in VASP, with core levels and a triplet's single point (160 atoms): 775 s on 16 vCPUs (AMD EPYC).", "r²SCAN relaxation of the perfect cell in VASP, with core levels (160 atoms): 172 s on 16 vCPUs (AMD EPYC).", "r²SCAN single point in VASP, and its Bader charges in critic2, 2 runs (160 atoms): 252 to 340 s each on 16 vCPUs (Intel Xeon).", "r²SCAN single points without a core hole and with each, in VASP, from a semilocal warm-up, 3 runs (160 atoms): 284 to 636 s each on 16 vCPUs (AMD EPYC).", "HSE06 single point without a core hole, in VASP, from a semilocal warm-up, 2 runs (160 atoms): 738 to 840 s each on 16 vCPUs (AMD EPYC).", "HSE06 single point with a core hole, in VASP, from a semilocal warm-up, 4 runs (160 atoms): 479 to 2,498 s each on 16 vCPUs (AMD EPYC).", "PBEsol single points without a core hole and with each, in VASP, from a semilocal warm-up, 3 runs (160 atoms): 120 to 246 s each on 16 vCPUs (AMD EPYC, Intel Xeon).", "PBEsol single point without a core hole, in VASP, from a semilocal warm-up (160 atoms): 72 s on 16 vCPUs (AMD EPYC)."]}